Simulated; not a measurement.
{"formula": "GdRhSi3", "space_group": "I4mm", "property": "magnetic ground state among collinear orders", "method": {"name": "r²SCAN", "program": "dft", "known_error": "On compounds whose moments are Gd's in our tests, it told rightly whether a magnet has a net moment or is an antiferromagnet in 74 of 88, and gave a net moment to 14 of the 68 antiferromagnets. Its competing phases and elements may have used one too. Put on one zero, their energies agreed within 0.13 meV per atom in nine of ten, but about one magnetic run in fifty ended in another state."}, "notes": ["The moments are spins alone, and a site's is that within a sphere whose radius is about 0.4 of its atom's shortest bond.", "r²SCAN can choose the wrong magnetic order in a metal."], "caution": "Some of these results are doubtful; see the notes after them.", "values": {"magnetic_order": "antiferromagnetic", "kind_of_order_is_decided_in_this_method": true, "net_moment_μB_per_formula_unit": 0.0, "site_moments_μB": {"Gd": [7.05, -7.05]}, "list_of_orders": [{"order": "the ground state's order (spins opposed in none of the Gd–Gd pairs at 4.17 Å and all at 5.71 Å)", "energy_meV_per_magnetic_atom": -5.3}, {"order": "spins opposed in half of the Gd–Gd pairs at 4.17 Å and half at 5.71 Å", "energy_meV_per_magnetic_atom": -3.0}, {"order": "spins opposed in all of the Gd–Gd pairs at 4.17 Å and half at 5.71 Å", "energy_meV_per_magnetic_atom": -1.1}, {"order": "parallel spins", "energy_meV_per_magnetic_atom": 0}]}, "structure": {"cell": {"a": 4.169, "c": 9.785}, "sites": [["Gd", "2a", 0, 0, 0], ["Rh", "2a", 0, 0, 0.3446], ["Si", "2a", 0, 0, 0.5826], ["Si", "4b", 0, 0.5, 0.2336]], "relaxed_in": "r²SCAN", "starting_structure": "a calculated one from the Open Quantum Materials Database"}, "ground_state": {"method": "r²SCAN", "program": "dft", "energy_above_hull_meV_per_atom": 0}, "notes_on_the_results": {"notes": ["By their coarse meshes of k-points, the list's energies can be several meV off.", "Spins are parallel out to 4.17 Å, and opposed in all of the Gd–Gd pairs at 5.71 Å and in none at 5.90 Å. The spins form alternating (001) layers, 4.9 Å apart.", "This is the lowest state found from four collinear starts. The list's distances and energies, per Gd, are from rougher runs with fewer k-points, on the structure relaxed from parallel spins. With the full k-points, and relaxed only where that promised a gain, this state lies 6.7 meV per Gd below parallel spins. Relaxing this order promised next to no gain, so its structure is the one to which the parallel start relaxed."]}}